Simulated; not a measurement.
{"formula": "La3Mg3Al8", "space_group": "Immm", "property": "electric field gradients and quadrupole couplings", "method": {"name": "r²SCAN", "program": "dft", "known_error": "In our tests on 74 crystals, 83 quadrupole couplings of various elements lay typically 10% from the measured ones, and within 25% four times in five, though small ones can be far off."}, "notes": ["The gradients are for atoms at rest. Vzz is the tensor's principal value of largest size. A coupling is the size of eQVzz/h, for the isotope's tabulated quadrupole moment Q (Stone, IAEA, INDC(NDS)-0833, 2021). A site's number counts its element's sites in the structure's order."], "caution": "Some of these results are doubtful; see the notes after them.", "structure": {"cell": {"a": 4.503, "b": 10.101, "c": 13.848}, "sites": [["La", "2a", 0, 0, 0], ["La", "4i", 0, 0, 0.3016], ["Mg", "2d", 0.5, 0, 0.5], ["Mg", "4h", 0, 0.2074, 0.5], ["Al", "8l", 0, 0.2738, 0.1463], ["Al", "8l", 0, 0.3679, 0.3372]], "relaxed_in": "r²SCAN", "starting_structure": "a calculated one from the Alexandria database"}, "values": {"sites": {"La1": {"Vzz_1e21_V_per_m2": 3.04, "asymmetry": 0.65, "isotope": "139La", "quadrupole_coupling_size_MHz": 15.1, "highest_NQR_line_MHz": 3.1}, "La2": {"Vzz_1e21_V_per_m2": -3.31, "asymmetry": 0.44, "isotope": "139La", "quadrupole_coupling_size_MHz": 16.5, "highest_NQR_line_MHz": 3.47}, "Mg1": {"Vzz_1e21_V_per_m2": 0.4, "asymmetry": 0.51, "isotope": "25Mg", "quadrupole_coupling_size_MHz": 1.94, "highest_NQR_line_MHz": 0.557}, "Mg2": {"Vzz_1e21_V_per_m2": 0.69, "asymmetry": 0.33, "isotope": "25Mg", "quadrupole_coupling_size_MHz": 3.32, "highest_NQR_line_MHz": 0.977}, "Al1": {"Vzz_1e21_V_per_m2": 1.97, "asymmetry": 0.64, "Vzz_axis": "at 82° to its shortest bond (to Al)", "isotope": "27Al", "quadrupole_coupling_size_MHz": 6.99, "highest_NQR_line_MHz": 1.96}, "Al2": {"Vzz_1e21_V_per_m2": 0.7, "asymmetry": 0.81, "Vzz_axis": "at 44° to its shortest bond (to Al)", "isotope": "27Al", "quadrupole_coupling_size_MHz": 2.49, "highest_NQR_line_MHz": 0.68}}}, "ground_state": {"method": "r²SCAN", "program": "dft", "energy_above_hull_meV_per_atom": 13, "magnetic_order": "none"}, "notes_on_the_results": {"notes": ["By Löwdin's projections, Al1's p orbital along the axis of Vzz holds 0.80 electrons, and the two across it 0.84 each on average; Al2's p orbital along the axis of Vzz holds 0.76 electrons, and the two across it 0.81 each on average. These counts move charge from anions to cations, so they compare only between sites with like neighbours, and to about 0.03 electron. In our tests an imbalance of under 0.2 electron followed the gradient poorly.", "At La1, La2, Mg1 and Mg2, a coarser mesh of k-points may change the gradient by up to a quarter, or by 0.04 × 10²¹ V/m² where it is small.", "Where the asymmetry is near 1, Vzz's sign and axis say little."]}, "run_times": {"this_property": ["r²SCAN single point with electric field gradients, 2 runs (14 atoms): 8 s (288 k-points) and 13 s (675 k-points) on 16 vCPUs (AMD EPYC).", "r²SCAN single point (14 atoms, 288 k-points): 11 s on 16 vCPUs (AMD EPYC).", "Together these used 8.5 vCPU-minutes."]}}